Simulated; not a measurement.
{"compound": "W(dmamp)2(NtBu)2", "formula": "C20H46N4O2W", "g_per_mol": 558.5, "ligands_with_charges_guessed_from_their_bond_lengths": {"dmamp": "CN(C)CC(C)(C)[O-], bound 1 by 1 O, 1 by 1 N and 1 O", "NtBu": "CC(C)(C)[N-2], bound by 1 N"}, "crystal": "The start is a measured structure (at 100 K, Yeo et al., 2020, doi:10.1016/j.ica.2019.119307; COD 1565487). As it's used here, it's in P-1 and is made of molecules, with 2 C20H46N4O2W in a primitive cell.", "method": "Plane-wave PAW DFT in VASP 6.6.1, at 520 eV, without spin–orbit coupling. rev-vdW-DF2 relaxed the crystal, with its cell and in its starting symmetry unless a mode at Γ proved clearly unstable, and the free molecule. r²SCAN-D4, r²SCAN+rVV10 and, in all but the dearest crystals, PBE0-D4 are single points on those structures. The compound is taken to stay this crystal and to evaporate whole: melting, other crystal forms, the loss of a ligand and decomposition weren't calculated, so a value doesn't show that it can be sublimed. Each molecule is in a cube that keeps it over 9 Å from its images, with a dipole correction. The crystal's k-mesh is 2×2×2 for its energies, in a primitive cell of 9.3×10.1×14.2 Å, and repeats over at least 10.5 Å for its relaxation. PBE0's exact exchange is cut off at 7 Å in both phases. No larger or smaller molecule was tried in the vapour. Every method shares rev-vdW-DF2's harmonic vibrations. The crystal has no thermal expansion or disorder, which overstates the entropy of sublimation and the pressure. The gas is ideal, with one conformer and any mirror image. Above its melting point the real pressure is the liquid's, which is lower. The vibrations come from finite differences, of 0.015 Å in the gas and 0.015 Å in the crystal, in a cell of 292 atoms at one k-point, with Phonopy and no dipole–dipole correction. Imaginary modes count as real, and none as under 8 cm⁻¹. By our own approximation, each group that can turn has a weak further spring, so that its entropy tends to a free rotor's and doesn't grow without limit.", "known_errors": ["In a check against measurements, rev-vdW-DF2 met our marks for enthalpies and temperatures, but missed our mark for changes between like compounds. They're mostly halides, carbonyls, cyclopentadienyls and β-diketonates, with no amide or alkoxide. Some vibrations, single points and gases' shapes were redone after its first scores.", "On 69 measured crystals the enthalpy's mean error was 13% in rev-vdW-DF2, 13% in r²SCAN-D4, 19% in r²SCAN+rVV10 and 11% in PBE0-D4, with biases of +8%, +3%, +17% and +3%. Part of that is the measurements', as two of one compound differ by 13% on average, in the 39 that have several. In rev-vdW-DF2 the change between 92 like pairs was off by 14 kJ/mol (81% of its mean size), with the right sign in 40 of the 53 changes of 10 kJ/mol or more.", "On 29, the kelvins at which a measured pressure is reached were off by 8%, 12%, 8% and 12%, in that order of methods, and the pressures by a mean 1.0, 1.6, 1.0 and 1.7 powers of ten. For the 16 metal-organics, hypothetical packings included, log10 of the calculated pressure over the measured one averaged +1.2, +1.9, +0.1 and +2.4, and 9 M(acac)3's entropies of sublimation were 12 to 20% too high, which r²SCAN+rVV10's high enthalpies offset.", "Hypothetical packings were off by 24% in 25 enthalpies and 15% in 6 temperatures, in rev-vdW-DF2. The worst temperature, ZrBr4's, was off by -44%.", "A second DFT program, our DFT code, repeated 44 early crystals' static energies on the same structures. It differed by a mean 1.5% in r²SCAN+rVV10, but was always lower in rev-vdW-DF2: by 4 to 7% for compounds with carbon, and by up to 18% for halides.", "In small crystals, 680 eV (six tested) or finer grids (five) moved the static energies by 0.6% at most. Another 3 Å on the least vacuum and the mesh's least repeat (eleven) moved them by up to 0.3%, or 2% in SbI3. A larger cell for the vibrations moved six crystals' entropies by up to 1.6%, and their lowest optical modes by up to 7%, but in 39 whose first cell had forces of over 0.04 eV/Å it moved the entropy by up to 6%, and in 17 of those a low mode by 10 to 58%. ", "For a random 30 early molecules of over 35 atoms, a longer search of the gas's shapes, from another seed, gained at most 0.6 kJ/mol (0.3% of the static energy). "], "spin": {"net_unpaired_electrons": "0", "about": "No other spin of the crystal's own molecule was calculated."}, "sublimation": [{"change": "W(dmamp)2(NtBu)2, crystal → W(dmamp)2(NtBu)2, gas", "static_energy_kJ_per_mol": {"rev-vdW-DF2": 132.0, "r²SCAN-D4": 114.8, "r²SCAN+rVV10": 135.9, "PBE0-D4": 107.4, "range": "28.5 kJ/mol, 23% of their mean size"}, "enthalpy_at_298_K_kJ_per_mol": {"rev-vdW-DF2": 128.2, "r²SCAN-D4": 111.0, "r²SCAN+rVV10": 132.2, "PBE0-D4": 103.7, "range": "28.5 kJ/mol, 24% of their mean size"}, "entropy_at_298_K_and_1_bar_J_per_mol_K": 254, "zero_point_change_kJ_per_mol": -2.8}], "vapour_pressure_over_the_crystal": {"°C": [25, 100, 150, 200], "log10_Pa": {"r²SCAN-D4": [-1.2, 2.7, 4.5, 5.9], "r²SCAN+rVV10": [-4.9, 1.9, 3.6], "PBE0-D4": [0.1, 3.7, 5.4, 6.7]}, "K_at_which_it_is_133_Pa_(1_Torr)": {"rev-vdW-DF2": 416, "r²SCAN-D4": 360, "r²SCAN+rVV10": 430, "PBE0-D4": 336, "range": "94 K, 24% of their mean size"}}, "parts_of_the_first_static_energy_kJ_per_mol": {"parting_the_rigid_molecules_in_rev-vdW-DF2": 144.8, "their_relaxing_in_the_gas_in_rev-vdW-DF2": -12.8, "the_D4_term_of_r²SCAN-D4": 85.2, "the_D4_term_of_PBE0-D4": 128.7}, "in_rev-vdW-DF2": {"mean_bonds_Å": {"measured": {"W–N": 1.969, "W–O": 1.946}, "relaxed_crystal": {"W–N": 1.993, "W–O": 1.959}, "gas": {"W–N": 2.001, "W–O": 1.957}}, "crystal": {"density_g_per_cm3": 1.479, "short_contacts_between_molecules_Å": {"H···H": 2.04, "C···C": 3.39, "C···H": 2.87}, "lowest_optical_modes_at_Γ_cm-1": "27 33 36 38 40 43 46 49 50 52 53 60", "space_group": "P-1", "hall_symbol": "-P 1", "cell_Å_and_degrees": [9.272, 10.147, 14.174, 80.21, 72.713, 85.144], "fractional_sites": "W 0.7563 0.3122 0.2248; O 0.9151 0.1883 0.2544; O 0.7691 0.4830 0.1334; N 0.6816 0.2299 0.1498; N 0.6123 0.3261 0.3397; N 0.1165 0.8721 0.3216; N 0.9241 0.4534 0.2607; C 0.2761 0.8572 0.2684; C 0.0833 0.7993 0.4227; C 0.6396 0.0503 0.0682; C 0.4429 0.2356 0.1094; C 0.6872 0.2858 0.9765; C 0.4221 0.1538 0.3986; C 0.3458 0.3983 0.3889; C 0.4769 0.2884 0.5161; C 0.8088 0.9666 0.3003; C 0.0271 0.0252 0.1455; C 0.6262 0.6769 0.1924; C 0.8810 0.6948 0.0660; C 0.0609 0.0122 0.3173; C 0.6135 0.1997 0.0774; C 0.4662 0.2922 0.4094; C 0.9506 0.0479 0.2530; C 0.7837 0.6104 0.1596; C 0.9372 0.4166 0.3632; C 0.0762 0.4474 0.1885; C 0.8517 0.5883 0.2492; H 0.3079 0.7503 0.2669; H 0.3509 0.8993 0.3040; H 0.2988 0.9080 0.1907; H 0.1172 0.6928 0.4203; H 0.1441 0.8374 0.4693; H 0.9611 0.8060 0.4605; H 0.5797 0.9882 0.1384; H 0.7608 0.0222 0.0508; H 0.5986 0.0278 0.0075; H 0.4244 0.3426 0.1168; H 0.3862 0.1761 0.1817; H 0.3902 0.2156 0.0532; H 0.6779 0.3921 0.9858; H 0.6315 0.2731 0.9201; H 0.8077 0.2569 0.9491; H 0.5022 0.0754 0.4184; H 0.4241 0.1518 0.3209; H 0.3076 0.1302 0.4480; H 0.3367 0.4004 0.3129; H 0.3762 0.4985 0.3951; H 0.2343 0.3760 0.4432; H 0.5659 0.2152 0.5301; H 0.3689 0.2591 0.5720; H 0.5048 0.3873 0.5266; H 0.7291 0.9893 0.2552; H 0.7520 0.9911 0.3757; H 0.8403 0.8590 0.3066; H 0.1301 0.0835 0.1138; H 0.9501 0.0583 0.0994; H 0.0585 0.9185 0.1425; H 0.5774 0.6978 0.1291; H 0.6311 0.7717 0.2194; H 0.5522 0.6093 0.2533; H 0.8245 0.7072 0.0067; H 0.9932 0.6471 0.0375; H 0.8960 0.7949 0.0813; H 0.1560 0.0812 0.2870; H 0.0008 0.0340 0.3933; H 0.9901 0.3158 0.3700; H 0.8234 0.4158 0.4164; H 0.0072 0.4884 0.3792; H 0.1495 0.5207 0.1995; H 0.0681 0.4699 0.1117; H 0.1254 0.3458 0.2004; H 0.9331 0.6660 0.2422; H 0.7594 0.5933 0.3186"}, "gas": {"W(dmamp)2(NtBu)2": {"search": "The learned potential OrbMol-v2 relaxed 56 shaken starts, with any groups turned, and no other isomer tried. DFT relaxed the shape that it has in the crystal's start, and the potential's lowest. The second ended lower, by 5.5 kJ/mol.", "ligand_atoms_at_bonding_distance": "W has 3 N and 2 O", "dipole_D": 2.23, "symmetry_within_0.3_Å": {"symmetry_number": 1, "is_chiral": true}, "lowest_modes_cm-1": "17 26 36 44 50 54 57 64 66 78 81 102", "structure_Å": "W 0.322 0.170 -0.181; O -0.451 -0.504 1.473; O 1.753 1.489 -0.479; N 1.272 -1.196 -0.789; N -1.029 0.488 -1.308; N -2.830 -1.953 2.909; N -0.215 2.219 1.037; C -3.685 -2.244 4.048; C -3.420 -0.915 2.076; C 1.297 -3.153 -2.257; C 2.984 -1.288 -2.473; C 3.055 -2.824 -0.482; C -2.454 -1.250 -2.236; C -0.966 0.131 -3.729; C -2.951 1.190 -2.600; C -0.618 -2.946 1.331; C 0.991 -1.799 2.897; C 1.434 3.231 -2.107; C 2.746 3.618 -0.011; C -1.467 -1.658 3.332; C 2.132 -2.112 -1.489; C -1.834 0.141 -2.458; C -0.387 -1.733 2.229; C 1.538 2.895 -0.617; C -1.648 2.357 1.354; C 0.566 2.268 2.288; C 0.198 3.266 0.081; H -4.688 -2.525 3.695; H -3.797 -1.371 4.736; H -3.272 -3.085 4.626; H -4.408 -1.250 1.723; H -3.565 0.039 2.639; H -2.780 -0.705 1.210; H 0.641 -2.657 -2.988; H 0.666 -3.734 -1.567; H 1.956 -3.851 -2.798; H 3.546 -0.513 -1.930; H 2.338 -0.786 -3.210; H 3.693 -1.940 -3.008; H 3.646 -2.084 0.078; H 3.746 -3.504 -1.005; H 2.467 -3.415 0.237; H -3.073 -1.249 -1.325; H -1.661 -2.003 -2.110; H -3.086 -1.540 -3.091; H -0.138 -0.584 -3.617; H -0.536 1.128 -3.909; H -1.564 -0.154 -4.610; H -3.581 1.201 -1.698; H -3.590 0.968 -3.470; H -2.519 2.194 -2.734; H 0.187 -3.020 0.590; H -1.582 -2.865 0.810; H -0.638 -3.867 1.936; H 1.774 -1.728 2.128; H 1.125 -2.744 3.447; H 1.117 -0.962 3.604; H 2.382 2.997 -2.614; H 1.208 4.300 -2.258; H 0.630 2.633 -2.564; H 3.663 3.271 -0.509; H 2.846 3.422 1.066; H 2.660 4.707 -0.156; H -1.202 -2.404 4.100; H -1.390 -0.652 3.817; H -1.933 1.552 2.041; H -2.230 2.259 0.428; H -1.856 3.336 1.827; H 0.476 3.261 2.769; H 1.622 2.059 2.078; H 0.182 1.495 2.967; H 0.263 4.251 0.585; H -0.597 3.320 -0.677"}}}, "run_times": ["r²SCAN single point on a molecule, to choose its spin, in VASP (73 atoms): 79 s on 32 vCPUs (AMD EPYC).", "rev-vdW-DF2 relaxation of a crystal and its cell in VASP (146 atoms): 2,217 s on 16 vCPUs (AMD EPYC).", "rev-vdW-DF2 force constants of a crystal by finite differences in VASP, 19 runs (292 atoms): 1,820 to 3,400 s each on 32 vCPUs (AMD EPYC, Intel Xeon).", "phonons and free energies from the force constants, in Phonopy (146 atoms): 6 s on 4 vCPUs (AMD EPYC).", "single points on a crystal, up to r²SCAN+rVV10, in VASP (146 atoms): 964 s on 16 vCPUs (AMD EPYC).", "single points on a crystal, up to PBE0, in VASP (146 atoms): 6,272 s on 32 vCPUs (AMD EPYC).", "rev-vdW-DF2 single point on a molecule in its crystal's shape, in VASP (73 atoms): 244 s on 32 vCPUs (AMD EPYC).", "a search of a molecule's shapes, with the learned potential OrbMol-v2 (73 atoms): 586 s on 8 vCPUs (AMD EPYC).", "rev-vdW-DF2 relaxation of a molecule in VASP, 2 runs (73 atoms): 604 to 1,399 s each on 32 vCPUs (AMD EPYC).", "rev-vdW-DF2 force constants of a molecule by finite differences in VASP, 17 runs (73 atoms): 1,261 to 2,486 s each on 32 vCPUs (AMD EPYC, Intel Xeon).", "single points on a molecule, up to r²SCAN+rVV10, in VASP (73 atoms): 364 s on 32 vCPUs (Intel Xeon).", "single points on a molecule, up to PBE0, in VASP (73 atoms): 1,004 s on 32 vCPUs (AMD EPYC)."]}